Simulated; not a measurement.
{"formula": "Ca2CuSi", "space_group": "P2_1/m", "property": "electric field gradients and quadrupole couplings", "method": {"name": "r²SCAN", "program": "dft", "known_error": "In our tests on 74 crystals, none a known magnet or with a U, 83 quadrupole couplings lay typically 10% from the measured ones, but small ones can be far off, and in four salts with nearly degenerate d orbitals Fe's Mössbauer splittings were mostly 1.6 to 3 times too large."}, "notes": ["The gradients are for atoms at rest. Vzz is the tensor's principal value of largest size. A coupling is the size of eQVzz/h, for the isotope's tabulated quadrupole moment Q (Stone, IAEA, INDC(NDS)-0833, 2021). A site's number counts its element's sites in the structure's order.", "The gradients are those of the magnetic state, whose order, uneven filling of the orbitals or slight distortion can give a site a gradient or an asymmetry that the structure's symmetry forbids. Where it makes a site's atoms differ, the largest is given. An NQR line leaves out the hyperfine field of that order, which would split it."], "caution": "Some of these results are doubtful; see the notes after them.", "structure": {"cell": {"a": 5.786, "b": 4.248, "c": 8.32, "beta": 108.77}, "sites": [["Ca", "2e", 0.2144, 0.25, 0.4358], ["Ca", "2e", 0.7114, 0.25, 0.9226], ["Cu", "2e", 0.691, 0.25, 0.269], ["Si", "2e", 0.1597, 0.25, 0.7834]], "relaxed_in": "r²SCAN", "starting_structure": "a calculated one from the Alexandria database"}, "values": {"sites": {"Ca1": {"Vzz_1e21_V_per_m2": -0.79, "asymmetry": 0.49, "isotope": "43Ca", "quadrupole_coupling_size_MHz": 0.777, "highest_NQR_line_MHz": 0.162}, "Ca2": {"Vzz_1e21_V_per_m2": -0.93, "asymmetry": 0.21, "isotope": "43Ca", "quadrupole_coupling_size_MHz": 0.918, "highest_NQR_line_MHz": 0.196}, "Cu": {"Vzz_1e21_V_per_m2": -8.3, "asymmetry": 0.82, "Vzz_axis": "along b", "isotope": "63Cu", "quadrupole_coupling_size_MHz": 44.1, "highest_NQR_line_MHz": 24.4}, "Si": {"Vzz_1e21_V_per_m2": 1.82, "asymmetry": 0.75}}}, "ground_state": {"method": "r²SCAN", "program": "dft", "energy_above_hull_meV_per_atom": 54, "magnetic_order": "ferromagnetic", "kind_of_order_is_decided_in_this_method": false}, "notes_on_the_results": {"notes": ["By Löwdin's projections, Cu's d orbitals hold 9.74 electrons, and dxy + dx²−y² − (dxz + dyz)/2 − dz² is +0.05, with z along the axis of Vzz. These counts move charge from anions to cations, so they compare only between sites with like neighbours, and to about 0.03 electron. A positive imbalance makes Vzz more positive, but uneven p orbitals, which aren't counted, often outweigh it.", "At Ca1, Ca2 and Si, a coarser mesh of k-points may change the gradient by up to a quarter, or by 0.04 × 10²¹ V/m² where it is small.", "Where the asymmetry is near 1, Vzz's sign and axis say little.", "The remaining notes are on the crystal's structure and ground state.", "Another structure of this formula, one from Alexandria in space group R3m, lies 19 meV per atom below the crystal.", "The magnetic order is undecided, since a rougher run with opposed spins, which are slight within the atomic spheres, ended near or below parallel spins and wasn't followed up. DFT often gives a metal weak moments that the real one lacks, so this one's may not be real."]}, "run_times": {"this_property": ["r²SCAN single point with electric field gradients, 2 runs (8 atoms, spin-polarised): 59 s (968 k-points) and 2.0 min (2,100 k-points) on 16 vCPUs (AMD EPYC).", "r²SCAN single point (8 atoms, 480 k-points, spin-polarised): 52 s on 16 vCPUs (AMD EPYC).", "Together these used 62 vCPU-minutes."]}}